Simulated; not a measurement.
{"formula": "Cu2ZnGeTe3S", "space_group": "Cm", "property": "lattice thermal conductivity", "of": {"temperature_K": 300}, "method": {"name": "the phonons' Boltzmann equation with three-phonon, four-phonon and isotope scattering but none by electrons, and wave-like tunnelling between branches, on forces from r²SCAN+rVV10", "program": "The DFT code, phono3py 4.13 and FourPhonon 1.3, with our own scripts for the force constants", "known_error": "In our test of r²SCAN near 300 K on 44 crystals that are bonded in three dimensions, it lay typically 13% above single crystals' measured values and 50% above polycrystals', and one in ten was off by a factor of 2. None of those was a metal or a magnet, or held hydrogen."}, "notes": ["Te and S are ordered here on sites with like surroundings, over which a real sample may mix them at random. The conductivity is the ordered model's. Scattering by disorder is left out, so the disordered alloy's may be several times lower, above all where it mixes unlike masses.", "The conductivity is a mean over directions, for the perfect lattice as it is at 0 K, whether or not that survives to this temperature.", "The force constants were fitted to the forces in 178 randomly displaced supercells, without the long-range forces of Born charges, which need a gap.", "The strongest bonds set the cubic forces' share, which says little of a loosely held atom.", "The carriers' medians are weighted by the heat that each mode carries, and that of the free path needn't be the product of the other two. These medians follow whichever modes still carry the heat, so more scattering can raise them.", "Branches are counted from the lowest at each wavevector.", "The phonons' mesh has 1,458 wavevectors, and a listed mode's share of the heat is that of all its equivalent wavevectors together. The modes nearest Γ also stand for the longer waves that the mesh misses, so their shares, and those of the lowest frequencies, depend on the mesh.", "Tunnelling between branches is in the conductivity, and is left out of the shares of the heat and of the medians.", "The grains' walls are taken to scatter every phonon. The values by axis within one grain include tunnelling.", "An element's sites are numbered in the order in which the structure lists them.", "The heat capacity and the diffusivity too are the vibrations' alone.", "The supercells' electrons are smeared by 0.2 eV, which weakens any anomaly that comes from the Fermi surface.", "Wavevectors q are in the reciprocal axes of the conventional cell.", "The values leave out spin–orbit coupling.", "The remaining notes are on the crystal's structure and ground state.", "r²SCAN+rVV10 puts Cu's and Ag's filled d levels too high, so such a compound's gap is typically 0.6 to 1.1 eV too narrow, and can close."], "structure": {"cell": {"a": 8.185, "b": 8.263, "c": 7.051, "beta": 124.96}, "sites": [["Cu", "4b", 0, 0.2235, 0], ["Zn", "2a", 0.4655, 0, 0.4591], ["Ge", "2a", 0.0059, 0, 0.4673], ["Te", "2a", 0.613, 0, 0.2034], ["Te", "4b", 0.1221, 0.2503, 0.7407], ["S", "2a", 0.112, 0, 0.2246]], "relaxed_in": "r²SCAN+rVV10", "starting_structure": "a calculated one from the Open Quantum Materials Database"}, "values": {"conductivity_W_per_m_K": 7.0, "conductivity_by_axis_W_per_m_K": {"a": 7.4, "b": 7.4, "c": 6.7}, "principal_conductivities_W_per_m_K": [6.4, 7.4, 7.4], "isotopically_pure_conductivity_W_per_m_K": 7.2, "conductivity_in_100_nm_grains_W_per_m_K": 3.4, "conductivity_by_axis_within_one_100_nm_grain_W_per_m_K": {"a": 3.7, "b": 3.6, "c": 3.1}, "frequency_below_which_heat_is_carried_in_100_nm_grains_cm-1": {"50%": 47, "90%": 84}, "percent_of_heat_by_the_lowest_three_branches_in_100_nm_grains": 68, "lattice_thermal_diffusivity_mm2_per_s": 4.4, "isochoric_heat_capacity_MJ_per_m3_K": 1.61, "heat_carriers": {"median_free_path_nm": 120, "median_speed_km_per_s": 2.1, "median_lifetime_ps": 48, "percent_of_heat_capacity_that_carries_half_the_heat": 0.69}, "frequency_below_which_heat_is_carried_cm-1": {"50%": 35, "90%": 71}, "percent_of_heat_by_frequency_cm-1": {"0 to 20": 20, "20 to 30": 23, "30 to 40": 15, "40 to 50": 19, "50 to 60": 8, "60 to 70": 5, "70 to 80": 4, "80 to 90": 2, "over 90": 4}, "percent_of_heat_by_branch": {"1": 30, "2": 28, "3": 26, "4": 2, "5": 3, "6": 3, "7 to 24": 9}, "modes_that_carry_the_most_heat": [{"branch": 3, "at": "q = (0, 1/9, 0)", "equivalent_wavevectors": 2, "frequency_cm-1": 19, "speed_km_per_s": 4.2, "lifetime_ps": 200, "percent_of_heat": 2.3}, {"branch": 3, "at": "q = (1/9, 1/9, 0)", "equivalent_wavevectors": 4, "frequency_cm-1": 29, "speed_km_per_s": 4.0, "lifetime_ps": 100, "percent_of_heat": 2.1}, {"branch": 3, "at": "q = (1/9, 1/9, −1/9)", "equivalent_wavevectors": 4, "frequency_cm-1": 29, "speed_km_per_s": 4.0, "lifetime_ps": 97, "percent_of_heat": 2.0}, {"branch": 3, "at": "q = (0, 1/9, 1/9)", "equivalent_wavevectors": 4, "frequency_cm-1": 33, "speed_km_per_s": 4.2, "lifetime_ps": 80, "percent_of_heat": 1.8}, {"branch": 3, "at": "q = (1/9, 0, 0)", "equivalent_wavevectors": 2, "frequency_cm-1": 24, "speed_km_per_s": 4.3, "lifetime_ps": 120, "percent_of_heat": 1.8}, {"branch": 3, "at": "q = (0, 0, 1/9)", "equivalent_wavevectors": 2, "frequency_cm-1": 25, "speed_km_per_s": 3.8, "lifetime_ps": 140, "percent_of_heat": 1.7}, {"branch": 1, "at": "q = (1/9, 1/9, 0)", "equivalent_wavevectors": 4, "frequency_cm-1": 14, "speed_km_per_s": 2.5, "lifetime_ps": 210, "percent_of_heat": 1.7}, {"branch": 1, "at": "q = (1/9, 1/9, −1/9)", "equivalent_wavevectors": 4, "frequency_cm-1": 14, "speed_km_per_s": 2.4, "lifetime_ps": 210, "percent_of_heat": 1.6}], "heat_capacity_weighted_anharmonic_linewidth_percent_of_frequency": 1.3, "cubic_forces_at_classical_thermal_displacements_percent_of_harmonic": 22, "four_phonon_percent_of_heat_carrying_phonons_scattering": 13, "tunnelling_percent_of_conductivity": 1}, "ground_state": {"method": "r²SCAN+rVV10", "program": "dft", "energy_above_hull_meV_per_atom": 61, "magnetic_order": "none"}, "notes_on_the_results": {"notes": ["The direction of the lowest principal value lies 3° from the normal to a and b.", "In r²SCAN+rVV10 the crystal has no gap, or one of under 0.1 eV. Heat that electrons carry, which is most of a good metal's, is left out, and so is their scattering of phonons. In our test, InAs, InSb and black phosphorus, whose calculated gaps are under 0.1 eV, came within 13% of their measured conductivities. Cu, TiC and θ-TaN came within 15% of the lattice's part in published calculations that have that scattering, but W was 4 times as high. Al was about 2 to 3.5 times as high as published even without it. TiN, HfN, TaC and NbC, which were checked for their high values, were 4 to 9 times as high as published lattice parts.", "The conductivity would be 16% higher without four-phonon scattering, and 1% lower in the relaxation-time approximation.", "Our own correction for the longest sound waves, which phono3py's mesh samples poorly, gives 13% of the conductivity.", "By the fitted force constants, the lowest optical mode at Γ is 58 cm⁻¹, moving the atoms mostly along a, with 46% of its kinetic energy on Te (23% on Te2 and 23% on Te1), 20% on Zn and 20% on Cu; and the lowest mode of the waves that double the cell, at q = (1, 0, 1/2), is 38 cm⁻¹, moving the atoms mostly along a, with 61% of its kinetic energy on Te (61% on Te2) and 39% on Cu. Under 40 cm⁻¹ the fit can be off by tens of cm⁻¹, and can hide a weak instability. A mode can be low because its atoms are heavy, so these shares needn't show which atom is held most loosely.", "A separate calculation of its harmonic spectrum, by frozen waves, found no imaginary mode at its own wavevectors."]}, "run_times": {"this_property": ["Drawing of randomly displaced supercells: 2 s on 4 vCPUs (AMD EPYC).", "r²SCAN+rVV10 single point, 182 runs: from 14 s (24 atoms, 32 k-points) to 54 s (40 atoms, 60 k-points) on 16 vCPUs, summing to 74 min.", "phono3py and FourPhonon, phonon Boltzmann transport with three-phonon scattering and randomly sampled four-phonon processes, after a fit of force constants to given forces (8 atoms, 1,458 three-phonon q-points): 7.8 min on 16 vCPUs (AMD EPYC).", "Together these used 22 vCPU-hours."]}}